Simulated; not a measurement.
{"formula": "Tl4CeS4", "space_group": "C2/m", "property": "spin–orbit splittings at the band edges", "method": {"name": "r²SCAN with spin–orbit coupling", "program": "dft", "known_error": "In our tests on 11 semiconductors with no atom heavier than tellurium, r²SCAN's split-off energies were typically 5% under the measured ones (in Carrier and Wei, arXiv:cond-mat/0403409), while its gaps are usually too narrow, and its spin splittings have had only one test against measurement (Sakano et al., arXiv:1205.3005)."}, "notes": ["The bands, and so the gap, were made self-consistent with spin–orbit coupling, with no atom moved.", "The crystal has an inversion, which with time reversal keeps every level twofold, so no band's spins are split.", "Coordinates of k are in the reciprocal axes of the conventional cell.", "The remaining notes are on the crystal's structure and ground state.", "r²SCAN leaves the 4f electron of trivalent Ce at the Fermi level, which can make an insulator a metal. A partly filled 4f shell has several states in r²SCAN, and a calculation can end in one that is up to 0.1 eV per atom above the lowest.", "Without spin–orbit coupling, a narrow gap in r²SCAN+rVV10 of a compound of Sb, Te, Hg or Tl can be too wide as well as too narrow.", "With spin–orbit coupling a gap in r²SCAN+rVV10 is usually too narrow, so it needn't be nearer the real one than the gap without."], "caution": "The crystal's structure or ground state is in some doubt; see the notes after the results.", "structure": {"cell": {"a": 13.709, "b": 4.127, "c": 10.337, "beta": 121.16}, "sites": [["Tl", "4i", 0.1892, 0, 0.763], ["Tl", "4i", 0.4165, 0, 0.5996], ["Ce", "2a", 0, 0, 0], ["S", "4i", 0.1712, 0, 0.2917], ["S", "4i", 0.3948, 0, 0.058]], "relaxed_in": "r²SCAN+rVV10", "starting_structure": "a calculated one from the Alexandria database"}, "values": {"r²SCAN_gap_without_the_coupling_eV": 0.79, "r²SCAN_gap_with_the_coupling_eV": 0.65, "valence_top_at": "near k = (0.08, 0, 0.37)", "conduction_bottom_at": "near k = (0.5, 0.5, −0.17)", "valence_spin_splitting_meV": 0, "valence_spin_splitting_coefficient_α_eV_Å": 0, "conduction_spin_splitting_meV": 0, "conduction_spin_splitting_coefficient_α_eV_Å": 0}, "ground_state": {"method": "r²SCAN+rVV10", "program": "dft", "energy_above_hull_meV_per_atom": 0, "magnetic_order": "none"}, "notes_on_the_results": {"notes": ["Without the coupling, the conduction edge at the zone-boundary point k = (1, 0, 0) has three levels within 196 meV. With it, the second pair of levels there lies 236 meV higher than the first, and the third 299 meV higher. The closest fit to one threefold level has a split-off energy of 218 meV. That doesn't count as a value, since they may be unrelated f levels of Ce.", "Without the coupling, the valence edge isn't a threefold level that lies clear of the other bands, so it gets no split-off energy.", "The remaining notes are on the crystal's structure and ground state.", "Its Ce comes out tetravalent, with no moment, which is doubtful in a compound without N, O, F or Cl: in our tests Ce was trivalent in all 30 such compounds that had a gap and a measured structure, though most of their formulas ask for that. So the real crystal, if it exists, may have moments on Ce, and then a narrower gap or none, whatever the method's usual error."]}, "run_times": {"this_property": ["r²SCAN single point, 2 runs (9 atoms): 9 s (144 k-points) and 11 s (48 k-points) on 4 vCPUs (Intel Xeon).", "r²SCAN single point with band energies (9 atoms, 108 k-points, bands at 158 k-points): 9 s on 16 vCPUs (AMD EPYC).", "r²SCAN single point with band energies, 2 runs (9 atoms, 108 k-points): 17 s (bands at 39 k-points) and 21 s (bands at 30 k-points) on 4 vCPUs (Intel Xeon).", "r²SCAN+SOC single point with band energies (9 atoms, 81 k-points, with a search for the band edges over many further k-points): 13 s on 16 vCPUs (AMD EPYC).", "Together these used 9.7 vCPU-minutes."]}}